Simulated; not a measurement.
{"formula": "W5Mo11", "space_group": "Pm", "property": "relaxed structure and formation energy", "method": {"name": "r²SCAN", "program": "dft", "known_error": "On alloys and other crystals with few anions or none in our tests, it missed measured formation enthalpies by 0.05 eV per atom and volumes by 1.5% on average. Its competing phases and elements may have used any of our builds. Put on one zero, their energies agreed within 0.13 meV per atom in nine of ten, but about one magnetic run in fifty ended in another state."}, "notes": ["A learned potential took the relaxation's first steps, and DFT finished it. No distortion of lower symmetry was looked for, except any that an order of spins or orbitals brings, so the crystal may be unstable against one.", "The values with spin–orbit coupling rest on a further run, with no atom moved. All the others leave it out.", "The hull is built from a list of measured and predicted phases of these elements, in the same method. Most of those were relaxed by a learned potential and then loosely by DFT, which in a few left the potential's cell as it was.", "In our tests the cohesive energies of 22 transition metals missed by 0.4 eV per atom on average, and a compound carries its elements' errors in proportion.", "The states at the Fermi level are averaged over about 0.1 eV.", "A label such as W1 counts that element's sites, in the structure's order.", "The formation energy is relative to bcc W and bcc Mo.", "Our list of phases has no other structure of this formula, so none was compared."], "structure": {"cell": {"a": 6.309, "b": 6.314, "c": 6.315, "beta": 90.01}, "sites": [["W", "1a", 0, 0, 0], ["W", "1a", 0.4991, 0, 0.9998], ["W", "1b", -0.0001, 0.5, 0.4991], ["W", "2c", 0.7493, 0.2502, 0.7493], ["Mo", "1a", 0.4992, 0, 0.4991], ["Mo", "1a", 0.9998, 0, 0.4993], ["Mo", "1b", 0.4992, 0.5, 0.4994], ["Mo", "1b", 0.4992, 0.5, 0.9999], ["Mo", "1b", 0.9998, 0.5, 0.9998], ["Mo", "2c", 0.2496, 0.2501, 0.2496], ["Mo", "2c", 0.2497, 0.2501, 0.7494], ["Mo", "2c", 0.7493, 0.2502, 0.2496]], "relaxed_in": "r²SCAN", "before_relaxation": {"source": "a calculated one from the Alexandria database", "space_group": "Pm", "cell": {"a": 6.345, "b": 6.345, "c": 6.346, "beta": 90.01}, "sites": [["W", "1a", 0, 0, 0], ["W", "1a", 0.4989, 0, 0.9999], ["W", "1b", 0, 0.5, 0.4988], ["W", "2c", 0.7491, 0.2503, 0.7491], ["Mo", "1a", 0.4989, 0, 0.4989], ["Mo", "1a", 0.9999, 0, 0.499], ["Mo", "1b", 0.4991, 0.5, 0.499], ["Mo", "1b", 0.4989, 0.5, 0.9999], ["Mo", "1b", 0.9999, 0.5, 0.9998], ["Mo", "2c", 0.2496, 0.2502, 0.2496], ["Mo", "2c", 0.2496, 0.2502, 0.7492], ["Mo", "2c", 0.7492, 0.2502, 0.2496]]}}, "values": {"formation_energy_eV_per_atom": 0.0, "energy_above_hull_meV_per_atom": 5, "cohesive_energy_eV_per_atom": 6.36, "band_gap_eV": 0.0, "states_at_fermi_level_per_eV_per_atom": 0.52, "unenhanced_sommerfeld_coefficient_mJ_per_K2_per_mol_of_atoms": 1.23, "density_g_per_cm3": 13.03, "volume_Å3_per_atom": 15.72, "magnetic_order": "none", "formation_energy_with_spin_orbit_eV_per_atom": 0.006, "band_gap_with_spin_orbit_eV": 0.0, "states_at_fermi_level_with_spin_orbit_per_eV_per_atom": 0.52, "dimensions_of_bonding": 3, "is_polar": true, "nearest_neighbours_Å": {"Mo–Mo": 2.73, "W–Mo": 2.73}, "neighbours": {"W1 and W2": "10 Mo (6 at 2.73 to 2.74 and 4 at 3.15 to 3.16 Å) and 4 W (2 at 2.74 and 2 at 3.15 to 3.16 Å)", "W3": "12 Mo (6 at 2.73, 2 at 3.15 and 4 at 3.16 Å) and 2 W at 2.74 Å", "W4": "9 Mo (5 at 2.73 to 2.74 and 4 at 3.15 to 3.16 Å) and 5 W (3 at 2.74, 1 at 3.15 and 1 at 3.16 Å)", "Mo1, Mo3 and Mo4": "10 Mo (6 at 2.73 and 4 at 3.15 to 3.16 Å) and 4 W (2 at 2.73 to 2.74 and 2 at 3.15 to 3.16 Å)", "Mo2 and Mo5": "8 Mo (6 at 2.73 and 2 at 3.15 to 3.16 Å) and 6 W (2 at 2.74 and 4 at 3.15 to 3.16 Å)", "Mo6": "3 W at 2.73 Å and 11 Mo (5 at 2.73, 1 at 3.15 and 5 at 3.16 Å)", "Mo7 and Mo8": "9 Mo (5 at 2.73 and 4 at 3.15 to 3.16 Å) and 5 W (3 at 2.73 to 2.74 and 2 at 3.15 to 3.16 Å)"}, "lowest_mixture_of_other_formulas": [{"formula": "WMo", "space_group": "Pm-3m", "share_of_atoms": 0.625, "formation_energy_eV_per_atom": -0.008, "structure_is_from": "OQMD"}, {"formula": "Mo", "share_of_atoms": 0.375}], "energy_above_that_mixture_meV_per_atom": 5}, "notes_on_the_results": {"notes": ["The relaxed crystal is itself among the listed phases, one from Alexandria.", "No lower state came from starting with parallel or opposed spins."]}, "run_times": {"relaxation_and_ground_state": ["The learned potential PET-MAD, first guess at the structure, which DFT may not use (16 atoms): 14 s on 4 vCPUs (Intel Xeon).", "r²SCAN single point, 2 runs (16 atoms): 17 s (128 k-points, light settings) and 36 s (36 k-points, spin-polarised) on 4 vCPUs.", "r²SCAN single point, 13 runs (16 atoms): from 13 s to 41 s (both of those: 128 k-points, spin-polarised, light settings) on 16 vCPUs, summing to 5.4 min.", "r²SCAN relaxation, 2 runs (16 atoms): 26 s (150 k-points, 5 steps) and 28 s (360 k-points, 4 steps) on 16 vCPUs.", "r²SCAN single point with band energies (16 atoms, 200 k-points, bands at 281 k-points): 2.0 min on 16 vCPUs (AMD EPYC).", "r²SCAN single point with density of states (16 atoms, 90 k-points, 720-point k-mesh for the density of states): 38 s on 16 vCPUs (Intel Xeon).", "r²SCAN+SOC single point with density of states (16 atoms, 90 k-points, 720-point k-mesh for the density of states): 3.8 min on 16 vCPUs (Intel Xeon).", "Together these used 3.5 vCPU-hours."]}}